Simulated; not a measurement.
{"formula": "Ba4SiSb4", "space_group": "P4_2/nmc", "property": "orbital make-up of the electronic states", "method": {"name": "r²SCAN+rVV10, with Löwdin's projections of the states", "program": "our DFT code", "known_error": "In our tests on 61 crystals, our DFT code and VASP agreed within 0.05 eV on a centre and 1 point on a share nine times in ten, but another choice of orbitals often changes a share by 10 to 60% of itself, and typically moves a centre by 0.1 eV, or by 0.3 for an early metal's d and 0.7 for a metal's p."}, "notes": ["Our DFT code projects the states on free atoms' orbitals, made orthogonal by Löwdin's method, and our own script averages over energy, so counts and shares are approximate.", "A shell's centre is the mean energy of the middle 80% of its filled states, over all its element's atoms, and its marks are the means around their 10% and 90% points. Its count includes its share of the bonds, so a formally empty shell has one too.", "Energies are from the valence-band top, and states are counted down to −17 eV. A shell may have gaps between its marks, so its centre is a mean and needn't be a level. Weight in a distant band can pull a mark far out, and the centre too.", "The shares of the highest filled and the lowest empty state are means over any states that are degenerate with them. Those within 0.3 eV can differ, since a flatter band nearby can outweigh that state.", "The rest of the states lies in shells that aren't named, such as most elements' outer s, or in no orbital, as between the atoms. Most metals' empty p shells aren't projected on, so their neighbours' counts and shares take in part of that weight.", "The empty d shell of Ba is projected on for the shares, and not for the counts.", "The d shell of Ba is wide enough to take in part of the neighbours' states, so its weight in the filled states can be too high.", "These states are calculated without spin–orbit coupling, which would split Ba 5p and Sb 5p, and could mix or swap the make-up of the band edges.", "The remaining notes are on the crystal's structure and ground state.", "The ground state's two gaps alone don't show whether spin–orbit coupling has inverted the bands.", "With spin–orbit coupling a gap in r²SCAN+rVV10 is usually too narrow, unless the bands are inverted, so it needn't be nearer the real one than the gap without."], "caution": "The crystal's structure or ground state is in some doubt; see the notes after the results.", "values": {"filled_shells": {"Ba 5p": {"electrons_per_atom": 6.0, "centre_eV": -13.58, "lower_mark_eV": -13.8, "upper_mark_eV": -13.3}, "Si 3p": {"electrons_per_atom": 2.8, "centre_eV": null, "lower_mark_eV": null, "upper_mark_eV": -2.6}, "Sb 5s": {"electrons_per_atom": 1.7, "centre_eV": -8.41, "lower_mark_eV": -10.0, "upper_mark_eV": -5.4}, "Sb 5p": {"electrons_per_atom": 4.5, "centre_eV": -1.48, "lower_mark_eV": -3.9, "upper_mark_eV": -0.5}}, "shares_within_0.3_eV_of_the_valence_band_top_percent": {"Sb 5p": 82, "Ba 5d": 14, "the rest": 3}, "shares_within_0.3_eV_of_the_conduction_band_bottom_percent": {"Ba 5d": 58, "Sb 5p": 23, "Si 3p": 4, "Sb 5s": 2, "the rest": 15}, "shares_of_the_highest_filled_state_percent": {"Sb 5p": 86, "Ba 5d": 9, "Sb 5s": 1, "the rest": 4}, "shares_of_the_lowest_empty_state_percent": {"Ba 5d": 56, "Sb 5p": 22, "Si 3p": 3, "Sb 5s": 2, "the rest": 17}}, "structure": {"origin_choice": 2, "cell": {"a": 9.898, "c": 7.165}, "sites": [["Ba", "8g", 0.25, 0.015, 0.5585], ["Si", "2a", 0.75, 0.25, 0.75], ["Sb", "8g", 0.25, 0.5254, 0.051]], "relaxed_in": "r²SCAN+rVV10", "starting_structure": "a calculated one from the Alexandria database"}, "ground_state": {"method": "r²SCAN+rVV10", "program": "our DFT code", "energy_above_hull_meV_per_atom": 33, "magnetic_order": "none"}, "notes_on_the_results": {"notes": ["Part of Si 3p lies far down, among the s bands, which pull its lower mark down to −9.0 eV, and can pull its centre too, which comes out at −4.32 eV, so neither is given as a value.", "The highest energy at which Ba 5p holds most of the states is −13.40 eV, and the next band begins 2.90 eV above that.", "The remaining notes are on the crystal's structure and ground state.", "In r²SCAN+rVV10, a gap as narrow as this crystal's is often half the real one, or less."]}, "run_times": {"this_property": ["Our DFT code, r²SCAN+rVV10 single point with density of states, 2 runs (18 atoms, 36 k-points, 288-point k-mesh for the density of states): 60 to 87 s each on 16 vCPUs (Intel Xeon).", "Of these, the runs added for the analysis of the shells (methods run: r²SCAN+rVV10) used 16 vCPU-minutes.", "Of these, the runs added for the analysis of the band edges (methods run: r²SCAN+rVV10) used 23 vCPU-minutes.", "A calculation may also rest on runs that weren't added for it."]}}